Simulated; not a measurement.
{"formula": "Sc3Se4", "space_group": "R-3m", "property": "Bader charges", "method": {"name": "r²SCAN+rVV10, with Bader's analysis of the density", "program": "our DFT code", "known_error": "In our tests on over 100 crystals, our DFT code's and VASP's mean charges of an element differed by 0.01 e in the median, and by about 0.3 e at most, in perchlorates, where our DFT code's match a calculation with all the electrons."}, "notes": ["Sites are numbered by element in the order of the structure's list, and are given only where an element's atoms differ by 0.05 e or more.", "A Bader charge is not an oxidation state: in a salt it's usually smaller, and in an alloy it also counts how the atoms share the space.", "Our own script averages the atoms' charges, and gives any maximum of the density on a bond between two like atoms of a non-metal or metalloid to those atoms.", "Electrons between the atoms, as in an electride, count as an atom's unless the density has a maximum there."], "structure": {"cell": {"a": 3.842, "c": 37.99}, "sites": [["Sc", "3a", 0, 0, 0], ["Sc", "6c", 0, 0, 0.2448], ["Se", "6c", 0, 0, 0.1242], ["Se", "6c", 0, 0, 0.3754]], "relaxed_in": "r²SCAN+rVV10", "starting_structure": "a calculated one from the Alexandria database"}, "values": {"mean_charges_e": {"Sc": 1.71, "Se": -1.28}, "charges_of_unlike_sites_e": {"Sc1": 1.63, "Sc2": 1.75, "Se1": -1.09, "Se2": -1.47}, "mean_basin_volumes_Å3": {"Sc": 11.1, "Se": 32.2}}, "ground_state": {"method": "r²SCAN+rVV10", "program": "our DFT code", "energy_above_hull_meV_per_atom": 105, "magnetic_order": "none"}, "notes_on_the_results": {"notes": ["The remaining notes are on the crystal's structure and ground state.", "The crystal lies 105 meV per atom above another structure of this formula, one built by analogy with a form of Sc₃Se₂S₂, in space group C2/m."]}, "run_times": {"this_property": ["Our DFT code, r²SCAN+rVV10 single point with Bader charges (7 atoms, 675 k-points): 18 s on 4 vCPUs (AMD EPYC)."]}}